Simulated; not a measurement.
{"fragment": "AlH(CH3)2", "formula": "AlC2H7", "covered_by": "(EtCp)*, 4 in the cell, or 2.5 a nm²", "abbreviations": {"EtCp": "ethylcyclopentadienyl, C7H9"}, "face": "RuAl(100)", "about": "Part of a network of reactions for the thermal atomic layer deposition of RuAl on itself. The slab was cut from the crystal at rev-vdW-DF2's lattice (a = 2.993 Å), and is 8.8 Å thick, with its lowest 57% of atoms held and Al outermost. In rev-vdW-DF2 it had the lowest surface energy of 8 endings of 5 low-index faces that aren't polar, each in its smallest cell, at chemical potentials midway between those of the film's equilibria with its two neighbouring solids. In rev-vdW-DF2's tests of this slab with Cl, CO and an adatom, a finer k-mesh than the energies' moved an energy of adsorption by up to 0.02 eV (0.9%), a wider cell (where the site was the same) by 0.02 eV (0.9%), and more held layers by 0.02 eV (1.2%), where the percentages are of those energies' mean size.", "method": "Plane-wave PAW DFT in our DFT code. rev-vdW-DF2 made the structures and vibrations, from starts that learned potentials proposed, and r²SCAN+rVV10, optB88-vdW and RPBE are single points on those structures. optB88-vdW is close kin to rev-vdW-DF2, so their agreement shows little. RPBE has no dispersion, so it binds large fragments too weakly, to the slab and to each other. A star marks what is adsorbed. Energies are electronic, with no zero-point energy unless they say so. PET-MAD ran with D3 dispersion. The slab is Al72Ru54, with its lowest 72 atoms held, in a cell of 1.61 nm² by 30 Å, with a dipole correction. Its k-mesh is 2×2 shifted for structures and 3×3 for energies, which are extrapolated from a Gaussian smearing of 0.2 eV. Each energy had a search for lower electronic states. rev-vdW-DF2's also tested for a magnet, and the other methods have spin only where it found one. In a bond or a structure the slab's atoms are marked (s) and the layer's (l), and z is from the slab's highest atom under the layer alone. Atoms count as bonded within 1.22 times the sum of their covalent radii plus 0.1 Å, and hollows of different stacking aren't told apart. Wavenumbers are with the slab held still, so by the reduced mass the stretch of a bond to one of its atoms is too low, by up to about half where that atom is much the lighter. The layer is held still too, so the stretch of a heavy atom's bond to one of its light atoms can be several times too low. The layer's copies are spectators, and whatever the equation names is added to them. Every structure has that same count, which stay whole on the slab but are arranged anew, and its energy is taken against the layer alone, as its own search arranged it, which needn't be the lowest way. What is added can squeeze the spectators into the rest of a small cell, which can cost more than on a wide face at this coverage. Only a metal atom that is added, bare or in a complex, may bond to spectators, and not if one of its ligands is their like. Any other bond to one counts as another species, and so as another step. Whether such a layer would form, or last at a process's temperature, isn't tested here.", "the_layer_alone_in_rev-vdW-DF2": {"copies_by_their_bonds": {"C to 1 Al": 4}}, "known_errors": ["Against 9 binding energies of H, O and small molecules on Ru, Rh and Ir, derived from measurements, the mean absolute error was 0.33 eV (29% of the mean size) in rev-vdW-DF2, 0.49 (43%) in r²SCAN+rVV10, 0.33 (29%) in optB88-vdW and 0.29 (25%) in RPBE. In rev-vdW-DF2, all of them were too strong. RPBE's error is mostly that of NH₃ and two alkanes, which it binds too weakly or not at all. In rev-vdW-DF2, 7 differences between them of over 0.2 eV (0.61 on average) were 25% off, and 100% had the right sign. So rev-vdW-DF2 missed our pass mark (0.2 eV and 25%, with differences under 50% off and 85% right in sign). Trends between faces are barely tested. No measured case had a halogen, a precursor or a large ligand, or was on Mo or a compound.", "In all 26 whole reactions that were checked against tabulated enthalpies (of metal halides, carbonyls and RuO₄), all four methods put the way from the gaseous precursor to the film too far uphill, by a mean 1.6 to 1.9 eV a molecule (47% to 57% of the mean size). Their spread doesn't show this error, and how it's shared among the steps is unknown.", "That check is of clean faces. Among spectators only two values were checked, water's binding among O on Ru and CO's barrier to burning among O on Rh (with 0.44 of a layer, against the measured 0.5), and the mean absolute error was 0.18 eV (20% of the mean size) in rev-vdW-DF2, 0.33 (37%) in r²SCAN+rVV10, 0.18 (21%) in optB88-vdW and 0.27 (30%) in RPBE. These are too few for a pass.", "A lower arrangement may exist. A fragment that is no step's reactant has seldom had such a start.", "Of 161 random states and tops on covered faces, a search twice as long from another seed found one lower by over 0.1 eV for 29 (18%), by 1.12 eV at most, and only a higher one for 25. It found one for 1 of the 2 that had none.", "In 14 random cases with no spin in the narrower cells, VASP's r²SCAN+rVV10 gave the saddles' heights over their two ends within 0.008 eV of this program's on average (1.0% of their mean size), and 0.04 eV at worst."], "search": "The learned potential PET-MAD relaxed 56 starts, and then 32 changes to the lowest. The starts brought the free molecule down onto the layer or into a hole in it, or took its poses from the clean face, so a lower form may lie behind a barrier. Some were set aside, as two spectators came within bonding distance (5 starts); it bonded to a spectator (1 start). Another learned potential relaxed the lowest again. DFT relaxed 6 of the proposed structures.", "reaction": "AlH(CH3)2(g) → AlH(CH3)2*", "its_energy_eV": {"covered": {"rev-vdW-DF2": -1.22, "r²SCAN+rVV10": -1.55, "optB88-vdW": -1.25, "RPBE": 0.2, "range": "1.75 eV, 166% of their mean size (0.33 eV without RPBE)", "signs": "differ, but only by RPBE's"}, "clean": {"rev-vdW-DF2": -1.99, "r²SCAN+rVV10": -2.23, "optB88-vdW": -1.97, "RPBE": -1.28}}, "rise_from_the_clean_face_eV": {"rev-vdW-DF2": 0.77, "r²SCAN+rVV10": 0.68, "optB88-vdW": 0.72, "RPBE": 1.48, "range": "0.80 eV, 88% of their mean size (0.09 eV without RPBE)", "signs": "agree"}, "entrance": {"about": "A rough estimate of what it costs to get through the layer. PET-MAD pressed the molecule through the layer onto the slab and lifted it off in several ways, and DFT relaxed only the highest point of the lowest one or two, with the height of its centre held and springs that keep its bonds from stretching far, which can raise it. A point whose layer then moved by over 0.8 Å is passed over, so the easiest way in may be lower. It lay 5.6 Å from the slab. That is no saddle, it includes any rearranging of the layer, and the factor has no entropy. The layer moved by up to 0.5 Å in that relaxation, so a point further in may lie higher.", "above_the_free_molecule_eV": {"r²SCAN+rVV10": 0.72, "optB88-vdW": 0.25, "RPBE": 0.9, "signs": "agree"}, "°C": [200, 300, 400], "log10_Boltzmann_factor": {"rev-vdW-DF2": [-3.6, -3.0, -2.5], "r²SCAN+rVV10": [-7.6, -6.3, -5.4], "optB88-vdW": [-2.6, -2.2, -1.8], "RPBE": [-9.5, -7.9, -6.7], "range": [6.9, 5.7, 4.9], "range_without_RPBE": [5.0, 4.1, 3.6]}}, "in_rev-vdW-DF2": {"bonded": "Al to 4 Al and 1 Ru; C to 1 Al; H to 1 Al", "bonded_on_the_clean_face": "Al to 4 Al and 1 Ru; C to 1 Al; H to 1 Al", "bonds_to_the_slab_Å": {"Al1–Al(s)": [2.6, 2.64, 2.93, 3.0], "Al1–Ru(s)": [2.63], "C2–Al(s)": [2.36], "H10–Al(s)": [1.74]}, "own_bonds_Å": {"Al1–C2": 2.11, "Al1–C6": 2.0, "Al1–H10": 1.75}, "bader_charge_e": -0.32, "bader_charges_e": {"Al1": 2.07, "C2": -0.83, "C6": -0.69}, "work_function_eV": {"the_layer_alone": 3.54, "with_it": 3.65}, "wavenumbers_cm-1": "96 139 160 179 196 217 236 273 274 449 507 590 607 636 669 739 1177 1189 1297 1350 1386 1393 1399 1417 2920 2922 2967 2982 3023 3024", "to_the_nearest_spectators_Å": ["H9–H(l) 2.03", "H10–H(l) 2.05", "Al1–H(l) 2.69"], "structure_Å": "Al1 0.00 0.00 1.53; C2 1.95 -0.21 2.32; H3 2.88 0.32 2.08; H4 2.22 -1.24 2.60; H5 1.61 0.28 3.25; C6 -1.22 -0.49 3.03; H7 -1.25 -1.55 3.29; H8 -0.90 0.07 3.93; H9 -2.27 -0.18 2.85; H10 -0.09 1.74 1.65; Ru(s) -0.11 -0.24 -1.09; Al(s) -0.11 2.04 -0.07; Al(s) -2.36 -0.20 -0.20; Al(s) -0.14 -2.50 -0.12; Al(s) 2.12 -0.23 -0.03; H(l) -3.70 -1.51 2.34; H(l) 1.66 2.42 2.48; H(l) 0.60 -2.41 2.56"}, "notes": ["Some of the clean face's values are from a cell of another width."], "run_times": ["a search for a fragment's layers with the learned potential PET-MAD (302 atoms): 15,722 s on 16 vCPUs (Intel Xeon).", "anneals by molecular dynamics, and relaxations with a learned potential, and not DFT (190 atoms): 72 s on one shared H100.", "relaxations with a learned potential, and not DFT, 2 runs (190 to 200 atoms): 3 to 4 s each on one shared H100.", "rev-vdW-DF2 relaxation of a slab in our DFT code, 11 runs (190 to 200 atoms): 367 to 2,707 s each on 16 vCPUs (AMD EPYC, Intel Xeon).", "rev-vdW-DF2 single point on a slab in our DFT code, with a search for lower electronic states, 4 runs (190 to 200 atoms): 64 to 1,295 s each on 16 vCPUs (AMD EPYC, Intel Xeon).", "a search for a fragment's poses with the learned potential PET-MAD (136 atoms): 1,390 s on 16 vCPUs (Intel Xeon).", "a search for a fragment's poses among spectators with the learned potential PET-MAD (200 atoms): 3,751 s on 16 vCPUs (Intel Xeon).", "r²SCAN+rVV10 single point on a slab in our DFT code, with a search for lower electronic states, 4 runs (190 to 200 atoms): 278 to 432 s each on 16 vCPUs (AMD EPYC).", "optB88-vdW single point on a slab in our DFT code, with a search for lower electronic states, 4 runs (190 to 200 atoms): 149 to 240 s each on 16 vCPUs (AMD EPYC, Intel Xeon).", "RPBE single point on a slab in our DFT code, with a search for lower electronic states, 4 runs (190 to 200 atoms): 164 to 191 s each on 16 vCPUs (AMD EPYC, Intel Xeon).", "rev-vdW-DF2 force constants of an adsorbate by finite differences in our DFT code, 2 runs (200 atoms): 970 to 3,620 s each on 16 vCPUs (AMD EPYC, Intel Xeon).", "rev-vdW-DF2 relaxation with a molecule's height held in our DFT code, with the learned potential PET-MAD choosing the steps, 2 runs (200 atoms): 603 to 1,460 s each on 16 vCPUs (AMD EPYC, Intel Xeon).", "a run of our DFT code that needed more memory, 2 runs (190 to 200 atoms): 268 to 603 s each on 16 vCPUs (AMD EPYC, Intel Xeon).", "rev-vdW-DF2 single point on a slab in our DFT code, with a search for lower electronic states, 2 runs (190 to 200 atoms): 197 to 210 s each on 32 vCPUs (AMD EPYC, Intel Xeon)."]}